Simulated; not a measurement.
{"formula": "MgCdSe2", "space_group": "P3m1", "property": "doping limits", "method": {"name": "r²SCAN+rVV10 supercells of the charged native defects, at one k-point, corrected for their size, and set against HSE06's band edges", "program": "VASP 6.6.1, with our DFT code for the band edges and the permittivity, and pydefect 0.10.1 for the correction", "known_error": "Where two crystals' limits differed by 0.75 eV or more, the one with the lower value had reached the higher measured carrier density in 26 of 26 p-type pairs, mostly against three oxides, and 36 of 47 n-type ones, and in wide gaps the limits can be too hopeful by 0.7 eV or more."}, "notes": ["The limits are from vacancies of Mg, Cd and Se; interstitial Mg, Cd and Se; the antisites Se on Mg, Se on Cd, Mg on Se and Cd on Se. Net charges are in brackets, with any spin. With its electrons paired, each is taken at its usual charges, or, if it has none, at growing charges of both signs, up to one that is too great for it, and beyond 4 only as far as its ions' full charges lead. Unpaired electrons are tried where one of those states has a level for them. A listed state needn't be the defect's stable one anywhere in the gap, and at a high charge may include carriers that the host traps beside it. The supercell has 48 atoms, and its images lie 11.0 Å apart. There, at one mean-value k-point, away from Γ, VASP relaxed 73 defect structures with PBEsol, and then, with r²SCAN+rVV10, each defect's best at each charge that it held. A relaxation stops, often at its first step in the second functional, once it is predicted to gain under 4 meV more in the first or 8 meV in the second, and that gain is counted. One that runs out of steps may have up to 50 meV left. The size correction (after Kumagai and Oba) uses a static permittivity of 7.8 to 8.2 by axis.", "A limit is the Fermi level at which the first of these native defects costs nothing, and says nothing of whether a dopant dissolves or is shallow.", "The remaining notes are on the crystal's structure and ground state.", "The gap in r²SCAN+rVV10 is typically 20 to 30% too narrow, by our tests."], "values": {"host_band_gap_eV": 2.36, "p_type_limit_above_valence_band_eV": -0.06, "n_type_limit_below_conduction_band_eV": -0.46, "growth_for_these_limits": "the best for each doping"}, "structure": {"cell": {"a": 4.262, "c": 6.922}, "sites": [["Mg", "1a", 0, 0, 0], ["Cd", "1b", "1/3", "2/3", 0.4932], ["Se", "1a", 0, 0, 0.6285], ["Se", "1b", "1/3", "2/3", 0.1111]], "relaxed_in": "r²SCAN+rVV10", "starting_structure": "a calculated one from the Open Quantum Materials Database"}, "ground_state": {"method": "r²SCAN+rVV10", "program": "our DFT code", "energy_above_hull_meV_per_atom": 13, "magnetic_order": "none"}, "notes_on_the_results": {"notes": ["Aligned by the mean electrostatic potential, HSE06's valence-band top lies 0.30 eV below r²SCAN+rVV10's, and its conduction-band bottom 0.18 eV above r²SCAN+rVV10's, whose gap is 1.88 eV with the supercell's settings. The chemical potentials are bounded by the crystal's competing phases, calculated in our DFT code with r²SCAN+rVV10 at 0 K. Any lower form of its own formula is ignored. These energies put the crystal 13 meV per atom above its competing phases of other formulas, which is within the functional's error, so it is taken as level with them, which narrows the chemical potentials' range or fixes them.", "p-type limit: −0.06 eV, counted from the valence-band top into the gap, and so inside the band. Only with the Fermi level there would interstitial Mg (2+) cost nothing. By HSE06's edges that is too near the edge to tell whether p-type doping is hindered. This is with chemical potentials, counted from the elements at 0 K, of −2.88 eV for Mg, −1.39 eV for Cd and −0.07 eV for Se, in equilibrium with solid CdSe from the Materials Project, solid MgSe from the Materials Project and solid MgSe₂ from the Materials Project.", "In that growth, with the Fermi level at the valence-band top, the formation energies, in the order in which the donors would pin it, are 0.13 eV for interstitial Mg (2+), 0.18 eV for interstitial Cd (2+), 0.64 eV for the Se vacancy (2+), 0.75 eV for Se on Cd (2+), 0.89 eV for Se on Mg (2+), 1.97 eV for Mg on Se (4+), 2.07 eV for Cd on Se (4+), 2.26 eV for Cd on Se (3+, spin 1/2), 2.76 eV for Mg on Se (3+, spin 1/2), 2.00 eV for Cd on Se (2+), 1.05 eV for Se on Cd (+, spin 1/2), 1.06 eV for Se on Mg (+, spin 1/2), 3.05 eV for Mg on Se (2+), 1.82 eV for interstitial Cd (+, spin 1/2), 3.65 eV for Cd on Se (+, spin 1/2) and 4.69 eV for Mg on Se (+, spin 1/2). Where a defect costs more at a greater charge, by these energies it never takes that charge with the Fermi level in the gap. Interstitial Mg (2+) has 6 Se at 2.79 to 2.98 Å and 3 Cd at 3.04 Å.", "n-type limit: −0.46 eV, counted from the conduction-band bottom into the gap, and so inside the band. Only with the Fermi level there would the Mg vacancy (2−) cost nothing. This is with chemical potentials, counted from the elements at 0 K, of −1.49 eV for Mg, 0.00 eV for Cd and −1.45 eV for Se, in equilibrium with elemental Cd, solid CdSe from the Materials Project and solid MgSe from the Materials Project.", "In that growth, with the Fermi level at the conduction-band bottom, the formation energies, in the order in which the acceptors would pin it, are 0.92 eV for the Mg vacancy (2−), 0.99 eV for the Cd vacancy (2−), 2.08 eV for the Se vacancy (2−), 2.34 eV for interstitial Se (2−), 4.99 eV for Se on Mg (4−), 4.58 eV for Se on Mg (3−, spin 1/2), 3.22 eV for Se on Mg (2−), 1.70 eV for the Se vacancy (−, spin 1/2), 3.44 eV for Cd on Se (2−), 5.83 eV for Cd on Se (3−, spin 1/2), 7.84 eV for Cd on Se (4−), 4.24 eV for Mg on Se (2−), 2.31 eV for the Mg vacancy (−, spin 1/2), 9.72 eV for Mg on Se (4−), 2.60 eV for the Cd vacancy (−, spin 1/2), 2.98 eV for Cd on Se (−, spin 1/2), 3.04 eV for interstitial Se (−, spin 1/2), 3.79 eV for Se on Mg (−, spin 1/2) and 3.83 eV for Mg on Se (−, spin 1/2). Where a defect costs more at a greater charge, by these energies it never takes that charge with the Fermi level in the gap. For a lower form of Se on Mg (4−) there is only a rough estimate from PBEsol, by which it would pin the Fermi level later. Around the Mg vacancy (2−), its 4 nearest Se (at first 2.58 Å away) move about 0.1 Å inwards.", "Se on Mg (4+), Se on Mg (3+), Se on Cd (4+) and Se on Cd (3+) are left out, since each doesn't hold that charge here, and takes electrons from the valence band or from distant atoms. Mg on Se (3−) is left out, since it doesn't hold that charge here, and gives electrons to the conduction band or to distant atoms. Whether a defect holds a charge was tested only in PBEsol or r²SCAN, so a state that is left out might be held with the Fermi level between r²SCAN's band edge and HSE06's. Both limits lie beyond r²SCAN's own band edges, so such a state could pin the Fermi level sooner. A hole or an electron in a wide orbital that is made of a band's own states is taken to move with that band's edge from r²SCAN to HSE06. The formation energies above include that change, which is 0.30 eV for the Cd vacancy (−, spin 1/2) and 0.36 eV for Cd on Se (4−)."]}, "run_times": {"this_property": ["Our DFT code, r²SCAN single point, 2 runs (4 atoms): 7 s (108 k-points) and 9 s (450 k-points) on 4 vCPUs (AMD EPYC).", "Our DFT code, r²SCAN single point with band energies, 2 runs (4 atoms, 108 k-points): 6 s (bands at 3 k-points) and 8 s (bands at 69 k-points) on 4 vCPUs (AMD EPYC).", "Our DFT code, HSE06 single point (4 atoms, 108 k-points): 12 s on 16 vCPUs (Intel Xeon).", "Our DFT code, r²SCAN single point with band energies (4 atoms, 240 k-points, bands at 4 k-points): 10 s on 4 vCPUs (Intel Xeon).", "Our DFT code, r²SCAN DFPT Γ-point phonons, permittivity and Born charges with their ground state (4 atoms, 196 k-points, further k-points of its own for the field's response): 58 s on 4 vCPUs (Intel Xeon).", "pydefect, finite-size charge corrections, 108 runs: 1 to 4 s each on 4 vCPUs, summing to 3.9 min.", "Its runs, timed or not, include those on the perfect crystal, and any on an element, but not those behind its hull of competing phases."]}}